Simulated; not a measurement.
{"formula": "Ag3PSe4", "space_group": "Pmn2_1", "property": "piezoelectric response", "method": {"name": "r²SCAN, from the Berry phases and stresses of strained cells, the Born charges and the vibrations at Γ, at 0 K", "program": "dft", "known_error": "In our tests of r²SCAN on three crystals like wurtzite, d₃₃ was 2 to 20% from the measured one, and a soft crystal's coefficients, or those whose electrons' and atoms' parts largely cancel, can be much further off."}, "notes": ["The coefficients are the independent ones of one domain, in Voigt's notation, with x along a and y in the plane of a and b. e is for a held strain, and d for a free crystal.", "The remaining notes are on the crystal's structure and ground state.", "r²SCAN puts Cu's and Ag's filled d levels too high, so such a compound's gap is typically 0.6 to 1.1 eV too narrow, and can close."], "caution": "Some of these results are doubtful; see the notes after them.", "structure": {"cell": {"a": 7.957, "b": 7.346, "c": 6.675}, "sites": [["Ag", "2a", 0, 0.1626, 0], ["Ag", "4b", 0.2045, 0.2793, 0.3771], ["P", "2a", 0, 0.7986, 0.4069], ["Se", "2a", 0, 0.0644, 0.5688], ["Se", "2a", 0, 0.811, 0.0736], ["Se", "4b", 0.225, 0.6372, 0.5024]], "relaxed_in": "r²SCAN", "starting_structure": "a calculated one from the Materials Project"}, "values": {"largest_longitudinal_e_C_per_m2": 0.37, "largest_longitudinal_d_pC_per_N": 10.4, "largest_shear_d_pC_per_N": 16.8, "size_of_hydrostatic_d_pC_per_N": 3.5, "largest_longitudinal_g_mV_m_per_N": 94.5, "largest_thickness_coupling_k2_percent": 2.1, "largest_shear_thickness_coupling_k2_percent": 3.8, "largest_clamped_film_e31f_C_per_m2": 0.39, "largest_harvesting_figure_GPa": 1.4, "e_C_per_m2": {"e15": 0.01, "e24": 0.15, "e31": 0.0, "e32": 0.18, "e33": -0.37}, "d_pC_per_N": {"d15": 1.2, "d24": 12.2, "d31": -1.0, "d32": 7.9, "d33": -10.4}, "elastic_constants_GPa": {"C11": 62.2, "C12": 37.9, "C13": 22.7, "C22": 72.8, "C23": 34.9, "C33": 59.8, "C44": 12.2, "C55": 10.8, "C66": 9.2}}, "ground_state": {"method": "r²SCAN", "program": "dft", "energy_above_hull_meV_per_atom": 2, "magnetic_order": "none"}, "notes_on_the_results": {"notes": ["The longitudinal e is largest in size along c, at −0.37 C/m². Of that, +0.42 comes from the electrons with the atoms held, and −0.79 from the atoms' shifts.", "A plate's most nearly longitudinal thickness vibration has a coupling k² of up to 2.1%, with the plate's normal along c. Along it, the static permittivity with the cell held is 11.8, and the stiffness against stretching is 60 GPa. A shear thickness vibration's k² is up to 3.8%, with the normal along (x, y, z) = (0.00, 0.51, 0.86).", "In a film that its substrate holds in the plane, the transverse coefficient e₃₁,f, which is the charge on its faces for a stretch in the plane, is up to 0.39 C/m² in size, with the film's normal along c. The harvesting figure e₃₁,f²/ε is up to 1.4 GPa, with the normal along c, where the film's relative permittivity is 12.1.", "In size, the largest longitudinal d is 10.4 pC/N, along c. The largest voltage coefficient g of a plate with electrodes on its faces, which is d over the free crystal's permittivity, both along its normal, is 94.5 mV m/N, along c. The largest shear coefficient of any cut is 16.8 pC/N in size, with the field along (x, y, z) = (0.00, 0.52, 0.86), and the shear in a plane that contains the field. The hydrostatic coefficient, which is the polarisation that an equal pressure on all sides gives, is 3.5 pC/N in size. For a field along the polar axis, in whichever sense gives the larger result, the least of the three principal strain coefficients is −7.9 pC/N.", "The lowest vibration at Γ, at 18 cm⁻¹, is too near zero to tell whether the crystal would distort.", "The remaining notes are on the crystal's structure and ground state.", "The crystal's relaxation moved far from the starting structure."]}, "run_times": {"this_property": ["r²SCAN DFPT Γ-point phonons, permittivity and Born charges with their ground state (16 atoms, 72 k-points, 1,200-point k-mesh for the field's response in a reduced basis): 45 min on 16 vCPUs (Intel Xeon).", "r²SCAN single point with Berry-phase polarisation, 7 runs (16 atoms, 252 k-points): 78 s to 2.0 min each on 16 vCPUs (AMD EPYC), summing to 11 min.", "Together these used 15 vCPU-hours."]}}